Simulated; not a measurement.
{"formula": "La2Ni16Al", "space_group": "R3m", "property": "plasma frequency and Fermi velocity", "method": {"name": "r²SCAN", "program": "The DFT code and BoltzTraP2 26.3.1", "known_error": "In our tests on 28 metals, its plasma frequencies missed the measured ones by 13% in the median and were mostly too high, most of all in the magnets Fe and FeSn, at 1.7 and 2.6 times the measured."}, "notes": ["BoltzTraP2 interpolated the bands from 672 irreducible k-points. The sums over the Fermi surface are at 300 K, without spin–orbit coupling. The plasma frequency is Drude's, unscreened. All electrons are taken to have one mean free path λ, which isn't calculated. Correlations that make electrons heavier are left out.", "These are the figures of the magnetic order that is given, and can change much with that order.", "The remaining notes are on the crystal's structure and ground state.", "r²SCAN can give a metal moments that are too large, or that the real one lacks, and can choose the wrong order."], "structure": {"cell": {"a": 8.343, "c": 12.158}, "sites": [["La", "3a", 0, 0, 0], ["La", "3a", 0, 0, 0.3106], ["Ni", "3a", 0, 0, 0.5517], ["Ni", "9b", 0.1629, 0.8371, 0.8276], ["Ni", "9b", 0.1679, 0.8321, 0.4851], ["Ni", "9b", 0.1694, 0.8306, 0.1413], ["Ni", "18c", 0.0443, 0.3774, 0.3173], ["Al", "3a", 0, 0, 0.7411]], "relaxed_in": "r²SCAN", "starting_structure": "a calculated one from the Alexandria database"}, "values": {"plasma_frequency_eV": 2.55, "rms_fermi_velocity_1e5_m_per_s": 1.83, "resistivity_times_mean_free_path_1e-16_ohm_m2": 18.8, "lowest_plasma_frequency_eV": 2.4, "highest_plasma_frequency_eV": 2.62, "resistivity_times_mean_free_path_along_best_axis_1e-16_ohm_m2": 18.2, "resistivity_times_mean_free_path_along_worst_axis_1e-16_ohm_m2": 20.1, "spin_polarisation_of_current_percent": 61}, "ground_state": {"method": "r²SCAN", "program": "dft", "energy_above_hull_meV_per_atom": 39, "magnetic_order": "ferromagnetic"}, "notes_on_the_results": {"notes": ["The plasma frequency is 2.62 eV in the ab plane and 2.40 along c, with a root mean square of 2.55.", "The resistivity times λ is 18.2 × 10⁻¹⁶ Ω m² in the ab plane and 20.1 along c, with a harmonic mean of 18.8.", "The mean plasma frequency is 2.29 eV for the majority spin and 1.13 eV for the minority spin, which add in squares. In these sums the two spins have 0.20 and 0.76 states per eV and atom, with root-mean-square velocities of 3.60 and 0.91 × 10⁵ m/s. With one relaxation time, the current's spin polarisation is 61%, in favour of the majority spin."]}, "run_times": {"this_property": ["r²SCAN single point with band energies, 13 runs (19 atoms, 400 k-points, spin-polarised): from 50 s (bands at 50 k-points) to 3.4 min (bands at 100 k-points) on 16 vCPUs, summing to 21 min.", "BoltzTraP2, band interpolation and Boltzmann transport, 4 runs (19 atoms): from 6 s (24 bands, 50 irreducible k-points) to 10 s (26 bands, 672 irreducible k-points) on 4 vCPUs (AMD EPYC), summing to 29 s.", "Together these used 5.7 vCPU-hours."]}}